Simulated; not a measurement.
{"formula": "ZrV2O7", "space_group": "Pa-3", "property": "dielectric response", "method": {"name": "r²SCAN perturbation theory, at 0 K", "program": "dft", "known_error": "In our tests against measurements, in r²SCAN, electronic permittivities under 5, in transition metals' compounds, were typically 10% off (4 crystals), and static ones under 20 were 4% off (85, mostly measured at room temperature)."}, "notes": ["The indices and the reflectance, at normal incidence, hold well below the gap and above the vibrations, and the polarisability is by Clausius and Mossotti's relation.", "Tensors have x along a and y in the plane of a and b, and a Born tensor is that of the atom at its site's listed position, with a row for each direction of the field. An element's sites are numbered in the structure's order.", "The listed frequencies are harmonic, at Γ and transverse, with each degenerate set given once. Stability away from Γ wasn't calculated.", "The remaining notes are on the crystal's structure and ground state.", "In our tests on thirteen oxides of pentavalent V, the gap in r²SCAN was from 13% narrower than the measured one to 30% wider, and more often wider."], "structure": {"cell": {"a": 8.914}, "sites": [["Zr", "4a", 0, 0, 0], ["V", "8c", 0.3858, 0.3858, 0.3858], ["O", "4b", 0.5, 0.5, 0.5], ["O", "24d", 0.0635, 0.7051, 0.4082]], "relaxed_in": "r²SCAN", "starting_structure": "a calculated one from the Materials Project"}, "values": {"static_permittivity": 16.8, "electronic_permittivity": 3.86, "ionic_permittivity": 13.0, "refractive_index": 1.97, "principal_refractive_indices": [1.965, 1.965, 1.965], "birefringence": 0.0, "reflectance_below_the_gap": 0.106, "electronic_polarisability_Å3_per_formula_unit": 20.6, "static_permittivity_tensor": [[16.8, 0, 0], [0, 16.8, 0], [0, 0, 16.8]], "electronic_permittivity_tensor": [[3.86, 0, 0], [0, 3.86, 0], [0, 0, 3.86]], "born_charges_e": [{"site": "Zr", "mean": 7.73, "tensor": [[7.73, 0.69, -0.87], [-0.87, 7.73, 0.69], [0.69, -0.87, 7.73]]}, {"site": "V", "mean": 4.84, "tensor": [[4.84, 0.14, -0.17], [-0.17, 4.84, 0.14], [0.14, -0.17, 4.84]]}, {"site": "O1", "mean": -2.34, "tensor": [[-2.34, -1.88, -1.89], [-1.89, -2.34, -1.88], [-1.88, -1.89, -2.34]]}, {"site": "O2", "mean": -2.51, "tensor": [[-1.12, -1.09, 0.39], [-1.34, -5.34, 1.19], [0.28, 0.96, -1.08]]}], "infrared_active_frequencies_cm-1": [52, 71, 90, 124, 145, 212, 229, 243, 303, 307, 352, 363, 375, 732, 793, 805, 998], "permittivity_that_each_adds": [0.71, 0.98, 0.89, 0.37, 0.0, 0.34, 5.32, 1.3, 0.02, 0.06, 0.11, 0.22, 0.26, 0.74, 1.65, 0.01, 0.01], "other_optical_frequencies_cm-1": [50, 55, 90, 105, 106, 167, 188, 199, 208, 229, 230, 236, 240, 255, 262, 269, 308, 358, 358, 363, 377, 395, 501, 507, 730, 795, 800, 808, 980, 992, 1019, 1046], "highest_polar_longitudinal_frequency_cm-1": 1027}, "measured": ["Measured: highest zone-centre phonon 1023 cm⁻¹ (powder, 295 K, Raman).", "Measured: static permittivity 15.8 (ceramic, 298 K, above 10 MHz, excluding ionic relaxation and grain-boundary polarisation).", "Measured: static permittivity 15.8 (ceramic, 298 K, above 10 MHz, ionic relaxation and grain-boundary polarisation frozen out, some porosity)."], "ground_state": {"method": "r²SCAN", "program": "dft", "energy_above_hull_meV_per_atom": 0, "magnetic_order": "none"}, "notes_on_the_results": {"notes": ["Of the 13.0 that the ions add to the mean permittivity, 5.32 comes from the vibration at 229 cm⁻¹ (kinetic energy 49% Zr and 45% O), 1.65 from that at 793 cm⁻¹ (62% O and 37% V) and 1.30 from that at 243 cm⁻¹ (55% O, 34% Zr and 11% V). The lowest vibration that adds 0.1 or more is at 52 cm⁻¹ (50% O, 28% V and 23% Zr), and adds 0.71. The polar vibrations' mean frequency, weighted by what each adds and taken over inverse squares, is 133 cm⁻¹.", "The lowest optical vibration's kinetic energy is 59% O, 25% Zr and 16% V, and the highest one's 80% O and 20% V.", "The structure's symmetry forbids piezoelectricity."]}, "run_times": {"this_property": ["r²SCAN DFPT Γ-point phonons, permittivity and Born charges with their ground state (40 atoms, 3×3×3 k-mesh, 4×4×4 k-mesh for the field's response in a reduced basis): 12 min on 16 vCPUs (AMD EPYC)."]}}